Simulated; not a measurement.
{"formula": "Ba2In5P5", "space_group": "Pnma", "property": "point defect", "of": {"defect": "S on P's site", "site": ["P", "4c", 0.3849, 0.25, 0.5116]}, "method": {"name": "DD-RSH-CAM supercell at one k-point, with the atoms held where r²SCAN+rVV10 left them after a search in PBEsol, and corrected for its size", "program": "VASP 6.6.1, with our DFT code for the band gap and the permittivities, and pydefect 0.10.1 for the correction", "known_error": "Seventeen donors' levels were 0.19 eV from measured ones on average, but the six deeper than 0.1 eV were 0.4 off and the worst 1.7."}, "notes": ["Only the nearest neighbours are listed, so longer bonds may be left out.", "A shallow level's depth isn't the hybrid's own, since the model takes its mass and permittivity from the study in r²SCAN."], "caution": "The crystal's structure or ground state is in some doubt; see the notes after the results.", "values": {"host_band_gap_eV": 0.83, "stable_charges": [1, 0], "transition_levels": [{"charges": "+1/0", "above_valence_band_eV": 0.81, "below_conduction_band_eV": 0.02, "kind": "shallow donor"}]}, "structure": {"cell": {"a": 17.316, "b": 4.17, "c": 17.519}, "sites": [["Ba", "4c", 0.0196, 0.25, 0.1216], ["Ba", "4c", 0.0415, 0.25, 0.63], ["In", "4c", 0.1576, 0.25, 0.3102], ["In", "4c", 0.1717, 0.25, 0.9412], ["In", "4c", 0.2897, 0.25, 0.6258], ["In", "4c", 0.3134, 0.25, 0.2767], ["In", "4c", 0.3298, 0.25, 0.9725], ["P", "4c", 0.084, 0.25, 0.4412], ["P", "4c", 0.1046, 0.25, 0.8088], ["P", "4c", 0.3025, 0.25, 0.1249], ["P", "4c", 0.3849, 0.25, 0.5116], ["P", "4c", 0.3917, 0.25, 0.7353]], "relaxed_in": "r²SCAN+rVV10", "starting_structure": "a measured one from the Crystallography Open Database"}, "ground_state": {"method": "r²SCAN+rVV10", "program": "our DFT code", "energy_above_hull_meV_per_atom": 0, "magnetic_order": "none"}, "notes_on_the_results": {"notes": ["Charges from +1 to −1 were calculated, in a supercell of 144 atoms whose images lie 12.5 Å apart. There, at one mean-value k-point, away from Γ, VASP relaxed 13 defect structures with PBEsol, and then, with r²SCAN+rVV10, the best at each charge that the defect held. A relaxation stops, often at its first step in the second functional, once it is predicted to gain under 4 meV more in the first or 8 meV in the second, and that gain is counted. One that runs out of steps may have up to 50 meV left. The size correction (after Kumagai and Oba) uses a static permittivity of 18 to 22 by axis. Of three sites it is on the one that is lowest at a charge of +1, by 0.23 and 0.46 eV in PBEsol. Its other charges were started only there, and on another site its levels may differ. Of the five sites that P has, only three were calculated.", "VASP then ran DD-RSH-CAM on three of the defect's structures and on the perfect cell, with the atoms held. Those are the states that were stable in r²SCAN or might become so, and the hybrid hasn't tested any other charge. The valence-band top is the perfect cell's highest level, moved by r²SCAN's step from its k-point to the true top, and the gap of 0.8 eV is DD-RSH-CAM's by our DFT code. DD-RSH-CAM's share of exact exchange falls from 100% at short range to 9% at long range, which is the inverse of the crystal's electronic permittivity, and is half way between at 0.4 Å.", "As the Fermi level rises through the gap, the defect's charge goes from +1 to 0. (+1/0) is shallow: no deeper state of its electron was found, and a hydrogen-like model with a calculated band mass of 0.47 free-electron masses binds it by roughly 0.016 eV. No negative state was found to be stable in the gap (though the crossing (+1/−1) lies only 0.10 eV inside the conduction band).", "Counting from the valence-band top, the study from r²SCAN+rVV10's energies, in HSE06's gap of 0.9 eV, has (+1/0) shallow, about 0.016 eV from the conduction-band bottom by a hydrogen-like model.", "At a charge of +1, it has 3 In at 2.65 to 2.72 Å, where P had 3 In at 2.61 Å.", "In DD-RSH-CAM some of the charge is in a band at a charge of 0, so that state is left out.", "At a charge of −1 the extra electrons spread widely from each of the search's usual starting structures that settled in PBEsol, whose conduction band lies too low. So four distorted starting structures were relaxed again at a k-point where that band lies 0.29 eV higher. The lowest structure that kept those electrons localised was relaxed in r²SCAN+rVV10 at the usual k-point, and kept them there too.", "These further numbers aren't settled. A state at a charge of 0 isn't counted, since some of the charge is in a band. If it is counted, then by DD-RSH-CAM's own states, at +1, 0 and −1, (+1/0) lies 0.05 eV inside the conduction band. The energy of so spread an electron depends on the cell. At its one k-point, the perfect crystal's lowest empty level lies 0.28 eV above the conduction-band bottom, and the electron gains up to 0.10 eV by exchange with itself.", "The remaining notes are on the crystal's structure and ground state.", "At its size, the gap in r²SCAN+rVV10 is typically 20 to 40% too narrow, by our tests, and can be under half the real one."]}, "run_times": {"this_property": ["Our DFT code, r²SCAN DFPT permittivity and Born charges with their ground state (48 atoms, 40 k-points, further k-points of its own for the field's response): 5.2 min on 16 vCPUs (AMD EPYC).", "Our DFT code, RPA@r²SCAN dielectric matrix at one q-point with its ground state (48 atoms, 2 k-points, 5,277 empty bands, 100 eV screening cutoff): 29 min on 16 vCPUs (AMD EPYC).", "Our DFT code, DD-RSH-CAM single point (48 atoms, 5 k-points): 2.0 min on 32 vCPUs (AMD EPYC).", "Our DFT code, DD-RSH-CAM's screened stand-in single point with band energies (48 atoms, 5 k-points, bands at 1 k-point): 6.2 min on 32 vCPUs (Intel Xeon).", "Our DFT code, r²SCAN single point (48 atoms, 8 k-points): 37 s on 4 vCPUs (AMD EPYC).", "Our DFT code, r²SCAN single point (48 atoms, 40 k-points): 25 s on 16 vCPUs (AMD EPYC).", "Our DFT code, r²SCAN single point with band energies, 2 runs (48 atoms, 24 k-points): 30 s (bands at 5 k-points) and 77 s (bands at 68 k-points) on 16 vCPUs (AMD EPYC).", "Our DFT code, HSE06 single point with band energies (48 atoms, 5 k-points, bands at 1 k-point): 4.8 min on 32 vCPUs (AMD EPYC).", "Our DFT code, r²SCAN single point with band energies (48 atoms, 24 k-points, bands at 4 k-points): 43 s on 4 vCPUs (Intel Xeon 6975P-C).", "Our DFT code, r²SCAN DFPT Γ-point phonons, permittivity and Born charges with their ground state (48 atoms, 40 k-points, further k-points of its own for the field's response): 27 min on 16 vCPUs (AMD EPYC).", "pydefect, finite-size charge corrections, 18 runs: 2 to 5 s each on 4 vCPUs, summing to 55 s.", "Its runs, timed or not, include those on the perfect crystal, and the semilocal search for the defect's structures."]}}